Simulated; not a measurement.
{"formula": "LiMgIrO4", "space_group": "Imma", "property": "magnetic ordering temperature, exchange couplings and magnons", "method": {"name": "r²SCAN fit to collinear orders' energies, with a classical Monte Carlo", "program": "The DFT code and UppASD 6.0.2", "known_error": "On insulators in our tests, it came within a quarter of the measured ordering temperature for 8 of 17, and was mostly too high."}, "notes": ["The couplings are from the energies of collinear orders, with the relaxed crystal held. 15 runs were made, in cells of up to 28 atoms. The k-meshes have 64 to 125 points.", "The magnons are from linear spin-wave theory without anisotropy.", "The Curie–Weiss temperature is much rougher than an ordering temperature, and can have the wrong sign where couplings compete.", "A coupling's neighbours are the number of such pairs that an atom of its first site has, on average.", "With the same couplings, quantum spins S would have mean-field and Curie–Weiss temperatures (S + 1)/S times as large as these classical ones.", "The values leave out spin–orbit coupling.", "The remaining notes are on the crystal's structure and ground state.", "With spin–orbit coupling a gap in r²SCAN is usually too narrow, so it needn't be nearer the real one than the gap without.", "The magnetic orders were compared without spin–orbit coupling, which is strong on Ir, and can change which is lowest.", "r²SCAN can choose the wrong magnetic order, or give one to a crystal that really has none."], "caution": "Some of these results are doubtful; see the notes after them.", "structure": {"cell": {"a": 5.998, "b": 6.164, "c": 8.308}, "sites": [["Li", "4e", 0, 0.25, 0.6379], ["Mg", "4c", 0.25, 0.25, 0.25], ["Ir", "4a", 0, 0, 0], ["O", "8h", 0, 0.0207, 0.2288], ["O", "8i", 0.217, 0.25, 1.0004]], "relaxed_in": "r²SCAN", "starting_structure": "a calculated one, made by putting other elements into a structure from the Materials Project or the Crystallography Open Database and relaxing it with the learned potential PET-OMat"}, "values": {"neel_temperature_K": 91, "mean_field_temperature_K": 122, "curie_weiss_temperature_K": -49, "model_keeps_the_order": true, "magnon_bandwidth_meV": 48, "fastest_magnon_speed_km_per_s": 14, "slowest_magnon_speed_km_per_s": 7.3, "mean_spins_with_what_they_induce_μB": {"Ir": 2.0}, "chief_couplings": [{"pair": "Ir–Ir", "distance_Å": 3.08, "neighbours": 2, "spins": "parallel", "J_meV": 6.39}, {"pair": "Ir–Ir", "distance_Å": 5.12, "neighbours": 4, "spins": "opposed", "J_meV": -2.76}, {"pair": "Ir–Ir", "distance_Å": 5.98, "neighbours": 4, "spins": "opposed", "J_meV": -1.76}, {"pair": "Ir–Ir", "distance_Å": 5.98, "neighbours": 4, "spins": "opposed", "J_meV": -1.0}, {"pair": "Ir–Ir", "distance_Å": 6.16, "neighbours": 2, "spins": "parallel", "J_meV": -1.62}]}, "ground_state": {"method": "r²SCAN", "program": "dft", "energy_above_hull_meV_per_atom": 22, "magnetic_order": "antiferromagnetic"}, "notes_on_the_results": {"notes": ["They are fitted to E = −Σ J e·e over pairs of unit vectors, so a positive J favours parallel spins. There are 7 couplings, out to 6.7 Å, which take in those of longer bonds. Of the couplings, 2 are too small to tell from none, and taken as none. The fit misses the energies by 0.29 meV per spin, where those energies span 24 meV per spin. So large a misfit could hide weak couplings that matter, so the results are rough.", "All of one atom's couplings add up to: Ir +31.6 meV. In such a sum each counts as positive where it favours this order. In the model, parallel spins lie 22 meV per spin above this order, with the structure held.", "In the model this order is stable against every small turn, so no spiral, canting or other order lies lower.", "The remaining notes are on the crystal's structure and ground state.", "Without a U, the gap in r²SCAN of a compound with moments on an open d shell can be several times too narrow.", "By the formula's charges, its Ir has four 5d electrons, and in an octahedron spin–orbit coupling usually leaves such an ion with no moment (J = 0). So the real crystal may well have no moments on Ir, and no order of them. In our tests K₂OsBr₆ and Ba₂YIrO₆ kept their moments even with the coupling, though both are really non-magnetic (Warzanowski et al., doi:10.1103/PhysRevB.108.125120, 2023; and Hammerath et al., arXiv:1707.06027, 2017)."]}, "run_times": {"this_property": ["r²SCAN single point, 13 runs (28 atoms, spin-polarised): from 5 s (72 k-points) to 43 s (64 k-points) on 16 vCPUs, summing to 3.9 min.", "r²SCAN single point, 2 runs (14 atoms, 5×5×5 k-mesh, spin-polarised): 26 to 27 s each on 4 vCPUs (Intel Xeon).", "UppASD, classical Heisenberg Monte Carlo temperature scan with the model's ground state and spin waves (4 spins and 32 couplings per cell, supercells of some thousands of spins): 27 s on 16 vCPUs (AMD EPYC).", "Together these used 73 vCPU-minutes."]}}